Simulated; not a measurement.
{"material": "amorphous Si₇₀C₁₃H₁₂N₅ at 2.350 g/cm³", "nominal_atomic_percent": {"C": 13.0, "H": 12.0, "N": 5.0, "Si": 70.0}, "how_its_cells_were_made": "Learned potentials (NEPs) cooled 6 melts of about 108 atoms (starting temperature 2800 to 3200 K) at 6.1 to 110 K/ps, at the stated density. Of several coolings of each, the amorphous one of lowest energy was annealed by the learned potential PET-MAD. The amorphous ones were 1 from NEP89 and 5 from the NEP fitted to PBEsol. VASP, in r²SCAN+rVV10 without spin, then relaxed each glass's atoms at 0 K. Springs hindered gas molecules from forming while it was hot. The density is an input. So fast a quench leaves far more dangling bonds than a real film has, and the composition may really crystallise or unmix.", "cell": "Number 3 of 6. One cell's values scatter about the glass's.", "atoms_in_the_cell": {"C": 14, "H": 12, "N": 6, "Si": 75}, "structure": {"method": "A learned potential's quench, last relaxed in r²SCAN+rVV10 by our DFT code.", "cubic_cell_side_angstrom": 11.876, "positions_angstrom": {"C": [[11.21, 11.36, 10.82], [0.8, 8.57, 11.34], [7.05, 11.19, 4.63], [1.95, 10.82, 9.49], [11.07, 1.32, 1.48], [11.33, 9.28, 8.58], [1.8, 9.72, 6.36], [4.27, 10.92, 5.0], [2.44, 8.05, 8.44], [5.24, 1.24, 6.86], [2.67, 0.7, 0.53], [8.92, 11.11, 7.12], [6.61, 8.69, 6.43], [0.74, 10.45, 1.77]], "H": [[7.51, 6.62, 1.81], [1.9, 8.13, 4.14], [3.63, 8.51, 2.99], [8.29, 8.24, 10.6], [6.1, 6.72, 10.92], [1.77, 0.85, 11.79], [11.83, 4.07, 9.54], [11.6, 7.88, 2.02], [6.32, 9.12, 10.77], [3.88, 7.83, 0.74], [11.18, 10.32, 6.12], [7.85, 9.91, 9.25]], "N": [[9.71, 3.8, 0.93], [1.32, 1.84, 9.85], [9.07, 9.21, 4.83], [9.72, 1.92, 10.65], [5.51, 1.89, 4.07], [11.67, 0.21, 7.98]], "Si": [[2.07, 4.68, 4.23], [8.96, 6.31, 7.93], [5.99, 1.12, 0.52], [3.0, 7.65, 1.94], [0.66, 3.3, 10.61], [2.32, 9.65, 11.06], [3.64, 5.51, 2.73], [0.81, 0.54, 4.57], [9.69, 10.19, 3.52], [8.42, 2.68, 7.33], [3.3, 1.38, 7.06], [0.62, 0.26, 9.53], [11.68, 1.33, 6.58], [9.36, 8.44, 11.61], [8.62, 0.27, 4.11], [11.6, 11.6, 0.74], [10.51, 6.39, 11.48], [5.99, 3.5, 4.72], [1.17, 6.65, 8.58], [10.41, 5.27, 1.59], [5.91, 7.89, 10.02], [5.57, 11.62, 7.98], [5.56, 0.45, 5.14], [10.68, 2.62, 0.09], [0.07, 10.5, 3.53], [5.06, 5.73, 4.58], [8.64, 6.26, 2.74], [10.71, 10.66, 7.49], [8.34, 3.27, 1.89], [3.89, 10.93, 9.46], [7.95, 10.03, 5.89], [2.58, 10.85, 1.27], [6.84, 7.39, 7.89], [0.54, 2.09, 2.75], [7.99, 11.69, 0.55], [4.07, 0.67, 11.12], [3.9, 4.04, 0.98], [2.59, 11.36, 5.74], [6.5, 9.71, 3.31], [11.86, 4.35, 3.24], [3.09, 6.15, 5.81], [6.14, 2.93, 6.98], [2.39, 4.88, 11.24], [6.61, 7.65, 4.81], [4.38, 10.79, 3.05], [11.19, 9.47, 10.49], [9.21, 4.58, 6.2], [8.09, 4.34, 4.02], [3.76, 8.56, 9.69], [0.84, 8.61, 1.33], [1.4, 3.19, 6.25], [9.36, 0.91, 6.2], [4.81, 1.19, 2.62], [5.02, 9.77, 6.47], [8.98, 7.48, 4.66], [11.44, 4.74, 5.5], [3.12, 8.38, 6.72], [2.8, 2.09, 1.79], [8.35, 9.64, 1.62], [1.35, 9.57, 8.21], [8.89, 3.01, 9.58], [10.99, 7.54, 7.83], [0.84, 6.73, 10.85], [9.16, 1.14, 2.06], [5.75, 4.82, 8.46], [9.39, 0.21, 10.57], [6.27, 3.45, 0.52], [7.05, 4.23, 10.34], [2.23, 4.9, 7.57], [11.18, 7.11, 5.54], [7.96, 11.31, 8.72], [3.61, 4.33, 9.3], [0.86, 8.83, 4.95], [3.06, 2.0, 9.37], [9.12, 5.26, 10.01]]}}, "density": {"method": "It's an input.", "g_per_cm3": 2.35}, "pressure": {"method": "The static pressure at that density, in r²SCAN+rVV10 by our DFT code.", "known_error": "It was within 1.5 GPa of VASP's in 19 films. It depends on the quench, and isn't a prediction of a deposited film's stress.", "gpa": -1.2}, "thermal_conductivity": {"method": "Calculated by the harmonic theory of Allen and Feldman, in r²SCAN+rVV10 without spin, by our plane-wave PAW DFT code. That relaxed the cell's atoms again at its volume, to 0.003 eV/Å, and found its force constants by perturbation theory, at 500 eV and the k-point (¼, ¼, ¼). They were interpolated to 4×4×4 wavevectors. The long-ranged forces of the Born charges are left out in this cell, where the filled and empty levels at that k-point, which may be a defect's, lie within 0.5 eV, and the levels there are smeared by 0.05 eV. A mode's diffusivity sums its couplings to the others by the heat flux, and we gave that sum's delta function a Gaussian's standard deviation of 1.3 meV, which is four spacings of the lower half of the modes. The modes have Bose–Einstein statistics, and the structure is frozen at every temperature. Anharmonicity, the long free paths of sound waves, any electrons' heat and a film's interfaces are left out.", "known_error": "It failed its check, and can read far too low. For 17 films of silicon nitride, silicon and carbon at room temperature, it gave a median 0.7 of the measured value, and 0.4 to 1.0 for eight in ten. It told them apart no better than one constant does. Hydrogenated silicon came out at a third of the measured value, and a bulk diamond-like carbon at under a tenth. Three carbon films read 0.8 to 1.5 at room temperature, and 0.4 to 0.9 at 100 K.", "cautions": ["Some of these results are doubtful; see the notes after them."], "at_300_k_w_per_m_k": 0.738, "along_x_y_and_z_at_300_k_w_per_m_k": [0.775, 0.679, 0.758], "by_temperature_w_per_m_k": {"100 K": 0.405, "150 K": 0.556, "200 K": 0.646, "250 K": 0.702, "300 K": 0.738, "400 K": 0.778, "500 K": 0.799, "600 K": 0.812}, "notes_on_the_results": {"cautions": ["In this cell, halving or doubling the Gaussian changes the value at 100 K by 18%."]}}, "run_times": ["r²SCAN+rVV10 relaxation, perturbation theory and Allen–Feldman sums in our DFT code (107 atoms): 796 s on 16 vCPUs (AMD EPYC)."]}